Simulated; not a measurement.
{"fragment": "Mo(CH2CHCH2)", "formula": "MoC3H5", "face": "Mo(110)", "about": "Part of a network of reactions for the thermal atomic layer deposition of Mo on itself. The slab was cut from the crystal at rev-vdW-DF2's lattice (a = 3.149 Å), and is 6.7 Å thick, with its lowest 50% of atoms held. In rev-vdW-DF2's tests of this slab with Cl, CO and an adatom, a finer k-mesh than the energies' moved an energy of adsorption by up to 0.03 eV (1.5%), a wider cell (where the site was the same) by 0.02 eV (0.8%), and more held layers by 0.02 eV (0.9%), where the percentages are of those energies' mean size. ", "method": "Plane-wave PAW DFT. rev-vdW-DF2 made the structures and vibrations, from starts that learned potentials proposed, and r²SCAN+rVV10, optB88-vdW and RPBE are single points on those structures. optB88-vdW is close kin to rev-vdW-DF2, so their agreement shows little, and RPBE has no dispersion, so it binds large fragments too weakly. A star marks what is adsorbed. Each fragment is alone in its cell on a clean face, where a film that grows is crowded and rough. Energies are electronic, with no zero-point energy unless they say so. The slab is Mo64, with its lowest 32 atoms held, in a cell of 1.12 nm² by 25 Å, with a dipole correction. Its k-mesh is 2×2 shifted for structures and 3×3 for energies, which are extrapolated from a Gaussian smearing of 0.2 eV. Each energy had a search for lower electronic states. rev-vdW-DF2's also tested for a magnet, and the other methods have spin only where it found one. Free molecules and solids were relaxed in rev-vdW-DF2 too, in cells and meshes of their own, and each method has one cutoff for them and the slab. Atoms count as bonded within 1.22 times the sum of their covalent radii plus 0.1 Å, and hollows of different stacking aren't told apart. Wavenumbers are with the slab held still, so by the reduced mass the stretch of a bond to one of its atoms is too low, by up to about half where that atom is much the lighter.", "search": "The learned potential PET-MAD relaxed 112 starts, which were made by docking it at random sites. It then tried 64 changes to the lowest. Another learned potential relaxed 144 more starts. DFT relaxed 5 of the proposed structures.", "known_errors": ["Against 9 binding energies of H, O and small molecules on Ru, Rh and Ir, derived from measurements, the mean absolute error was 0.33 eV (29% of the mean size) in rev-vdW-DF2, 0.49 (43%) in r²SCAN+rVV10, 0.33 (29%) in optB88-vdW and 0.29 (25%) in RPBE. In rev-vdW-DF2, all of them were too strong. RPBE's error is mostly that of NH₃ and two alkanes, which it binds too weakly or not at all. In rev-vdW-DF2, 7 differences between them of over 0.2 eV (0.61 on average) were 25% off, and 100% had the right sign. So rev-vdW-DF2 missed our pass mark (0.2 eV and 25%, with differences under 50% off and 85% right in sign). Trends between faces are barely tested. No measured case had a halogen, a precursor or a large ligand, or was on Mo or a compound.", "In all 26 whole reactions that were checked against tabulated enthalpies (of metal halides, carbonyls and RuO₄), all four methods put the way from the gaseous precursor to the film too far uphill, by a mean 1.6 to 1.9 eV a molecule (47% to 57% of the mean size). Their spread doesn't show this error, and how it's shared among the steps is unknown.", "A random 75 early fragments were searched again, about three times as hard and from another seed. In rev-vdW-DF2 that found a state over 0.1 eV lower (3% of a mean formation energy) in 6 of them, by at most 0.8 eV. The larger ones among them had had about 50 to 65 starts on PET-MAD, where later ones have 112."], "first_starts_that_became_something_else_on_PET-MAD": {"MoH(CH2CCH2)*": 6, "Mo(CH2CCH2)* + H*": 2, "Mo* + CH2CHCH2*": 2}, "formation_energy_eV": {"reaction": "Mo(solid) + 3 CH4(g) → Mo(CH2CHCH2)* + 3.5 H2(g)", "rev-vdW-DF2": 2.35, "r²SCAN+rVV10": 2.54, "optB88-vdW": 2.41, "RPBE": 3.61, "range": "1.26 eV, 46% of their mean size (0.19 eV without RPBE)", "signs": "agree"}, "in_rev-vdW-DF2": {"bonded": "Mo to 4 Mo; C to 3 Mo; H to 1 Mo; C to 1 Mo; C to 2 Mo", "bonds_to_the_slab_Å": {"Mo1–Mo(s)": [2.39, 2.4, 2.77, 2.93], "C2–Mo(s)": [2.34, 2.34, 2.67], "H4–Mo(s)": [2.14], "C5–Mo(s)": [2.14], "C7–Mo(s)": [2.33, 2.38]}, "own_bonds_Å": {"C2–H3": 1.11, "C2–H4": 1.14, "Mo1–C5": 2.47, "C2–C5": 1.49, "C5–H6": 1.12, "C5–C7": 1.48, "C7–H8": 1.13, "C7–H9": 1.1}, "bader_charge_e": -0.96, "bader_charges_e": {"Mo1": 0.06, "C2": -0.4, "H3": 0.01, "H4": 0.0, "C5": -0.26, "H6": -0.01, "C7": -0.36, "H8": 0.0, "H9": 0.01}, "work_function_eV": {"clean": 4.84, "with_it": 4.08}, "d_band_centre_of_the_bonded_atoms_when_clean_eV": -0.21, "largest_move_of_a_slab_atom_Å": 0.18, "wavenumbers_cm-1": "105 115 125 203 234 285 335 377 444 543 659 686 792 936 958 979 1025 1065 1131 1211 1277 1313 2529 2607 2704 2829 2949", "poses_and_their_eV_above_it_on_the_structures_mesh": [["Mo to 4 Mo; C to 3 Mo; H to 1 Mo; C to 1 Mo; C to 2 Mo", 0.0], ["Mo to 4 Mo; C to 1 Mo; C to 3 Mo; H to 1 Mo; C to 2 Mo", 0.15], ["Mo to 4 Mo; C to 3 Mo; H to 1 Mo (×2); C to 1 Mo", 0.22], ["Mo to 4 Mo; C to 1 Mo; C to 2 Mo (×2); H to 1 Mo", 0.25], ["Mo to 4 Mo; C to 3 Mo; H to 1 Mo (×2); C to 1 Mo; C to 2 Mo", 0.46]], "structure_Å": "Mo1 0.00 0.00 1.86; C2 -1.72 2.89 1.86; H3 -0.80 3.34 2.30; H4 -2.61 3.56 2.12; C5 -1.93 1.48 2.31; H6 -1.38 1.14 3.23; C7 -3.24 0.87 1.98; H8 -4.11 1.55 2.19; H9 -3.39 -0.11 2.46; Mo(s) -1.80 1.26 0.18; Mo(s) -0.85 -1.32 0.05; Mo(s) 0.97 1.23 0.05; Mo(s) 1.89 -1.34 0.06; Mo(s) -2.77 3.88 0.02; Mo(s) 0.02 3.79 0.04; Mo(s) -4.55 1.32 0.04"}, "run_times": ["a search for a fragment's poses with the learned potential PET-MAD (73 atoms): 342 s on 16 vCPUs (AMD EPYC).", "relaxations with a learned potential, and not DFT (73 atoms): 26 s on one shared H100.", "rev-vdW-DF2 relaxation of a slab, 6 runs (64 to 73 atoms): 29 to 260 s each on 16 vCPUs (AMD EPYC).", "rev-vdW-DF2 single point on a slab, with a search for lower electronic states, 3 runs (64 to 73 atoms): 20 to 368 s each on 16 vCPUs (AMD EPYC).", "r²SCAN+rVV10 single point on a slab, with a search for lower electronic states, 2 runs (64 to 73 atoms): 166 to 258 s each on 16 vCPUs (AMD EPYC, Intel Xeon).", "optB88-vdW single point on a slab, with a search for lower electronic states, 2 runs (64 to 73 atoms): 41 to 70 s each on 16 vCPUs (AMD EPYC).", "RPBE single point on a slab, with a search for lower electronic states, 2 runs (64 to 73 atoms): 45 to 76 s each on 16 vCPUs (AMD EPYC).", "rev-vdW-DF2 force constants of an adsorbate by finite differences in the DFT code, 2 runs (73 atoms): 454 to 633 s each on 16 vCPUs (AMD EPYC)."]}